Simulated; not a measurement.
{"formula": "BiSb3Se6", "space_group": "P2_1/m", "property": "point defect", "of": {"defect": "Sb on Bi's site"}, "method": {"name": "HSE06 supercell at one k-point, with the atoms held where r²SCAN+rVV10 left them after a search in PBEsol, and corrected for its size", "program": "VASP 6.6.1, with our DFT code for the band gap and the permittivities, and pydefect 0.10.1 for the correction"}, "notes": ["Charges from +2 to −2 were calculated, in a supercell of 60 atoms whose images lie 11.9 Å apart. There, at one mean-value k-point, away from Γ, VASP relaxed 16 defect structures with PBEsol, and then, with r²SCAN+rVV10, the best at each charge that the defect held. A relaxation stops, often at its first step in the second functional, once it is predicted to gain under 4 meV more in the first or 8 meV in the second, and that gain is counted. One that runs out of steps may have up to 50 meV left. The size correction (after Kumagai and Oba) uses a static permittivity of 31 to 135 by axis.", "An electron that might trap itself beside it wasn't sought. Only the nearest neighbours are listed, so longer bonds may be left out.", "The remaining notes are on the crystal's structure and ground state.", "The ground state's band edges weren't searched for again with spin–orbit coupling, so its gap with that may be too wide. The ground state's two gaps alone don't show whether spin–orbit coupling has inverted the bands.", "Without spin–orbit coupling, the gap in r²SCAN+rVV10 of a compound of Pb, Bi or Po can be far wider than the real one, as it is in PbTe and Bi₂Te₃.", "With spin–orbit coupling a gap in r²SCAN+rVV10 is usually too narrow, unless the bands are inverted, so it needn't be nearer the real one than the gap without."], "structure": {"cell": {"a": 11.912, "b": 4.034, "c": 12.282, "beta": 105.68}, "sites": [["Bi", "2e", 0.1757, 0.25, 0.4963], ["Sb", "2e", 0.3521, 0.25, 0.9323], ["Sb", "2e", 0.5865, 0.25, 0.6448], ["Sb", "2e", 0.9426, 0.25, 0.1678], ["Se", "2e", 0.1313, 0.25, 0.9836], ["Se", "2e", 0.2521, 0.25, 0.2946], ["Se", "2e", 0.5859, 0.25, 0.9066], ["Se", "2e", 0.6128, 0.25, 0.4397], ["Se", "2e", 0.7589, 0.25, 0.2428], ["Se", "2e", 0.975, 0.25, 0.6204]], "relaxed_in": "r²SCAN+rVV10", "starting_structure": "a calculated one from the Alexandria database"}, "values": {"host_band_gap_eV": 0.83, "stable_charges": [0], "transition_levels": []}, "ground_state": {"method": "r²SCAN+rVV10", "program": "our DFT code", "energy_above_hull_meV_per_atom": 23, "magnetic_order": "none"}, "notes_on_the_results": {"notes": ["VASP then ran HSE06 on one of the defect's structures and on the perfect cell, with the atoms held. Those are the states that were stable in r²SCAN or might become so, and the hybrid hasn't tested any other charge. The valence-band top is the perfect cell's highest level, moved by r²SCAN's step from its k-point to the true top, and the gap of 0.8 eV is HSE06's by our DFT code. These values leave out spin–orbit coupling, which narrows the ground state's gap by 0.24 eV.", "The defect is neutral at every Fermi level, with no level found in the gap. No positive state was found to be stable in the gap. No negative state was found to be stable in the gap.", "Counting from the valence-band top, the study from r²SCAN+rVV10's energies, in the same gap, has no level in the gap.", "At a charge of 0, it has 6 Se at 2.70 to 3.22 Å, where Bi had 6 Se at 2.82 to 3.16 Å."], "on_the_method": {"known_error": "This sort of defect wasn't checked systematically, but donors' levels deeper than 0.1 eV were 0.3 eV from measured ones on average, and anion vacancies' 0.5 eV."}}, "run_times": {"this_property": ["Our DFT code, r²SCAN single point, 2 runs (20 atoms): 9 s (18 k-points) and 41 s (72 k-points) on 4 vCPUs.", "Our DFT code, r²SCAN single point with band energies, 2 runs (20 atoms, 48 k-points): 61 s (bands at 26 k-points) and 90 s (bands at 101 k-points) on 4 vCPUs (Intel Xeon 6975P-C).", "Our DFT code, r²SCAN single point with band energies (20 atoms, 48 k-points, bands at 53 k-points): 3 s on one H100 GPU.", "Our DFT code, HSE06 single point with band energies (20 atoms, 36 k-points, bands at 7 k-points): 2.4 h on 32 vCPUs (Intel Xeon).", "Our DFT code, r²SCAN single point with band energies (20 atoms, 36 k-points, bands at 4 k-points): 65 s on 4 vCPUs (Intel Xeon).", "Our DFT code, r²SCAN DFPT Γ-point phonons, permittivity and Born charges with their ground state (20 atoms, 48 k-points, 144-point k-mesh for the density and further k-points of its own for the field's response): 6.9 min on 16 vCPUs (AMD EPYC).", "Our DFT code, r²SCAN DFPT Γ-point phonons with their ground state (20 atoms, 180 k-points): 5.4 min on 16 vCPUs (AMD EPYC).", "pydefect, finite-size charge corrections, 14 runs: 1 to 2 s each on 4 vCPUs (AMD EPYC), summing to 27 s.", "Its runs, timed or not, include those on the perfect crystal, and the semilocal search for the defect's structures."]}}